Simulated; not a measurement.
{"series": "recombinative desorption, as the site changes (reaction: Cl* + H* → HCl(g); crystal: InN; face: (10-10); cover of the other sites: none)", "what_changes": "the site", "about": "These values are gathered from the members' own records, and the series may have further members that aren't given here. A pair of members is compared in the methods that have both. The methods disagree on it if two put it in opposite orders, each by more than any stated margin, and it's otherwise too close to tell if one is within that margin. Signs are counted likewise. A percentage is null where the mean size is within the margin. Agreement between methods doesn't show that they're right.", "quantities": [{"quantity": "the largest rise on the whole way from the reactants to the products, any desorption included, in eV", "methods_and_checks": ["Plane-wave PAW DFT on slabs in the DFT code, with no zero-point terms. A learned potential proposed the structures, r²SCAN+rVV10 converged them, and any other method is a single point on those. This sort of step missed our check against measurements. Against 6 measured barriers to the desorption of H₂ from Si, Ge and diamond, and of HCl and HBr from Ge, with zero-point terms added and the lowest of our mechanisms for each, r²SCAN+rVV10 was off by 0.33 eV on average (15% of their mean size), and too high in 4. On the same structures the error was 0.34 eV (15%) in HSE06-D3(BJ), 0.43 eV (19%) in rev-vdW-DF2, 0.49 eV (21%) in RPBE. Of 8 differences over 0.3 eV between those cases, r²SCAN+rVV10 had the right sign in 8, and was off by 0.63 eV (39%) on average. Most of the references rest on desorption peaks with an assumed prefactor, and are uncertain by about 15%. The largest misses, on diamond, are each for one mechanism. RPBE has no dispersion term, so can put a state that dispersion binds, as it does a large adsorbed molecule, far too high. The methods' agreement is therefore also counted without it."], "members": [{"member": "at two bonded surface atoms (In–Cl and N–H)", "note": "No saddle was found.", "r²SCAN+rVV10": 3.28, "HSE06-D3(BJ)": 3.4, "rev-vdW-DF2": 2.96, "RPBE": 2.67}, {"member": "at two top atoms that face each other across a trough (In–Cl and N–H)", "note": "No saddle was found.", "r²SCAN+rVV10": 3.14, "HSE06-D3(BJ)": 3.22, "rev-vdW-DF2": 2.84, "RPBE": 2.51}], "agreement": {"margin": 0.03, "all methods but RPBE": {"on_each_member's_sign": {"agree": 2, "disagree": 0}, "on_each_pair's_order": {"agree": 1, "disagree": 0}}, "all methods": {"on_each_member's_sign": {"agree": 2, "disagree": 0}, "on_each_pair's_order": {"agree": 1, "disagree": 0}}, "HSE06-D3(BJ) against r²SCAN+rVV10": {"on_each_member's_sign": {"agree": 2, "disagree": 0}, "on_each_pair's_order": {"agree": 1, "disagree": 0}, "mean_difference": 0.1, "mean_absolute_difference_as_percent_of_the_mean_size": 3.1, "mean_absolute_difference_in_changes_between_members_as_percent_of_their_mean_size": 28.6}, "rev-vdW-DF2 against r²SCAN+rVV10": {"on_each_member's_sign": {"agree": 2, "disagree": 0}, "on_each_pair's_order": {"agree": 1, "disagree": 0}, "mean_difference": -0.31, "mean_absolute_difference_as_percent_of_the_mean_size": 9.7, "mean_absolute_difference_in_changes_between_members_as_percent_of_their_mean_size": 14.3}, "RPBE against r²SCAN+rVV10": {"on_each_member's_sign": {"agree": 2, "disagree": 0}, "on_each_pair's_order": {"agree": 1, "disagree": 0}, "mean_difference": -0.62, "mean_absolute_difference_as_percent_of_the_mean_size": 19.3, "mean_absolute_difference_in_changes_between_members_as_percent_of_their_mean_size": 14.3}}}, {"quantity": "the reaction energy, in eV", "methods_and_checks": ["Plane-wave PAW DFT on slabs in the DFT code, with no zero-point terms. A learned potential proposed the structures, r²SCAN+rVV10 converged them, and any other method is a single point on those. This sort of step missed our check against measurements. Against 6 measured barriers to the desorption of H₂ from Si, Ge and diamond, and of HCl and HBr from Ge, with zero-point terms added and the lowest of our mechanisms for each, r²SCAN+rVV10 was off by 0.33 eV on average (15% of their mean size), and too high in 4. On the same structures the error was 0.34 eV (15%) in HSE06-D3(BJ), 0.43 eV (19%) in rev-vdW-DF2, 0.49 eV (21%) in RPBE. Of 8 differences over 0.3 eV between those cases, r²SCAN+rVV10 had the right sign in 8, and was off by 0.63 eV (39%) on average. Most of the references rest on desorption peaks with an assumed prefactor, and are uncertain by about 15%. The largest misses, on diamond, are each for one mechanism. RPBE has no dispersion term, so can put a state that dispersion binds, as it does a large adsorbed molecule, far too high. The methods' agreement is therefore also counted without it."], "members": [{"member": "at two bonded surface atoms (In–Cl and N–H)", "r²SCAN+rVV10": 3.28, "HSE06-D3(BJ)": 3.4, "rev-vdW-DF2": 2.96, "RPBE": 2.67}, {"member": "at two top atoms that face each other across a trough (In–Cl and N–H)", "r²SCAN+rVV10": 3.14, "HSE06-D3(BJ)": 3.22, "rev-vdW-DF2": 2.84, "RPBE": 2.51}], "agreement": {"margin": 0.03, "all methods but RPBE": {"on_each_member's_sign": {"agree": 2, "disagree": 0}, "on_each_pair's_order": {"agree": 1, "disagree": 0}}, "all methods": {"on_each_member's_sign": {"agree": 2, "disagree": 0}, "on_each_pair's_order": {"agree": 1, "disagree": 0}}, "HSE06-D3(BJ) against r²SCAN+rVV10": {"on_each_member's_sign": {"agree": 2, "disagree": 0}, "on_each_pair's_order": {"agree": 1, "disagree": 0}, "mean_difference": 0.1, "mean_absolute_difference_as_percent_of_the_mean_size": 3.1, "mean_absolute_difference_in_changes_between_members_as_percent_of_their_mean_size": 28.6}, "rev-vdW-DF2 against r²SCAN+rVV10": {"on_each_member's_sign": {"agree": 2, "disagree": 0}, "on_each_pair's_order": {"agree": 1, "disagree": 0}, "mean_difference": -0.31, "mean_absolute_difference_as_percent_of_the_mean_size": 9.7, "mean_absolute_difference_in_changes_between_members_as_percent_of_their_mean_size": 14.3}, "RPBE against r²SCAN+rVV10": {"on_each_member's_sign": {"agree": 2, "disagree": 0}, "on_each_pair's_order": {"agree": 1, "disagree": 0}, "mean_difference": -0.62, "mean_absolute_difference_as_percent_of_the_mean_size": 19.3, "mean_absolute_difference_in_changes_between_members_as_percent_of_their_mean_size": 14.3}}}]}